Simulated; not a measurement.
{"series": "β-Hydride elimination from iPr in Zr(iPr)Z3, in the gas", "what_changes": "the ligand Z, which stays", "about": "These values are gathered from the members' own records, and the series may have further members that aren't given here. A pair of members is compared in the methods that have both. The methods disagree on it if two put it in opposite orders, each by more than any stated margin, and it's otherwise too close to tell if one is within that margin. Signs are counted likewise. A percentage is null where the mean size is within the margin. Agreement between methods doesn't show that they're right.", "quantities": [{"quantity": "the reaction's enthalpy at 298 K, in kJ/mol", "methods_and_checks": ["Single points, in Gaussian bases, on PBE0-D3(BJ) structures, with shared vibrational and spin–orbit terms. CCSD(T) is in a triple-zeta basis, with MP2's correction to quadruple zeta. A member may never have been made. The check that follows covers only the members that are marked as within it. On 16 measured enthalpies of reductive elimination (of H2, CH4, SiH4 or a halogen, mostly from groups 13 and 14), ωB97M-V is off by a mean of 11 kJ/mol (3.7%), and passes the marks that were set beforehand."], "members": [{"member": "Zr(iPr)4 (Z = iPr, isopropyl)", "ωB97M-V": 99.0, "PBE0-D3(BJ)": 110.4, "r²SCAN-D4": 103.1, "ωB97M(2)": 99.2, "CCSD(T)": 99.7}, {"member": "Zr(iPr)Cl3 (Z = Cl)", "ωB97M-V": 123.4, "PBE0-D3(BJ)": 140.2, "r²SCAN-D4": 134.5, "ωB97M(2)": 128.3, "CCSD(T)": 125.5}, {"member": "Zr(iPr)(NMe2)3 (Z = NMe2, dimethylamido)", "ωB97M-V": 95.1, "PBE0-D3(BJ)": 109.4, "r²SCAN-D4": 101.0, "ωB97M(2)": 97.2, "CCSD(T)": 96.4}, {"member": "Zr(iPr)(OMe)3 (Z = OMe, methoxo)", "ωB97M-V": 97.2, "PBE0-D3(BJ)": 112.4, "r²SCAN-D4": 107.0, "ωB97M(2)": 100.3, "CCSD(T)": 99.9}], "agreement": {"margin": 4.0, "all methods": {"on_each_member's_sign": {"agree": 4, "disagree": 0}, "on_each_pair's_order": {"agree": 3, "disagree": 0, "too_close_to_tell": 3}}, "PBE0-D3(BJ) against ωB97M-V": {"on_each_member's_sign": {"agree": 4, "disagree": 0}, "on_each_pair's_order": {"agree": 3, "disagree": 0, "too_close_to_tell": 3}, "mean_difference": 14.4, "mean_absolute_difference_as_percent_of_the_mean_size": 13.9, "mean_absolute_difference_in_changes_between_members_as_percent_of_their_mean_size": 19.7}, "r²SCAN-D4 against ωB97M-V": {"on_each_member's_sign": {"agree": 4, "disagree": 0}, "on_each_pair's_order": {"agree": 3, "disagree": 0, "too_close_to_tell": 3}, "mean_difference": 7.72, "mean_absolute_difference_as_percent_of_the_mean_size": 7.5, "mean_absolute_difference_in_changes_between_members_as_percent_of_their_mean_size": 28.7}, "ωB97M(2) against ωB97M-V": {"on_each_member's_sign": {"agree": 4, "disagree": 0}, "on_each_pair's_order": {"agree": 3, "disagree": 0, "too_close_to_tell": 3}, "mean_difference": 2.58, "mean_absolute_difference_as_percent_of_the_mean_size": 2.5, "mean_absolute_difference_in_changes_between_members_as_percent_of_their_mean_size": 17.4}, "CCSD(T) against ωB97M-V": {"on_each_member's_sign": {"agree": 4, "disagree": 0}, "on_each_pair's_order": {"agree": 3, "disagree": 0, "too_close_to_tell": 3}, "mean_difference": 1.7, "mean_absolute_difference_as_percent_of_the_mean_size": 1.6, "mean_absolute_difference_in_changes_between_members_as_percent_of_their_mean_size": 7.8}}}, {"quantity": "the saddle point's enthalpy over the separate reactants at 298 K, in kJ/mol", "methods_and_checks": ["Single points, in Gaussian bases, on PBE0-D3(BJ) structures, with shared vibrational and spin–orbit terms. CCSD(T) is in a triple-zeta basis, with MP2's correction to quadruple zeta. A member may never have been made. The check that follows covers only the members that are marked as within it. A check on 9 measured activation energies (of β-hydride elimination from alkyls of B, Al and Ga, and of the decay of SiH4, Si2H6 and GeH4) missed its marks, as only 5 gave a saddle in PBE0. With ωB97M-V added for such saddles, 9 of the same cases give one, and ωB97M-V is off by a mean of 10 kJ/mol (6.3%), and most on Si2H6, whose saddle lies under its products. Its changes between like molecules are 83% off, and too few are clear for a verdict."], "members": [{"member": "Zr(iPr)4 (Z = iPr, isopropyl)", "note": "PBE0-D3(BJ) gave no saddle here that could be followed down to both sides, so for this barrier the structures and vibrations of the saddle and the reactants are ωB97M-V's. In enthalpy the saddle lies below the separate products, so parting those takes more than this barrier.", "ωB97M-V": 97.2, "PBE0-D3(BJ)": 105.6, "r²SCAN-D4": 96.9, "ωB97M(2)": 98.3, "CCSD(T)": 99.1}, {"member": "Zr(iPr)Cl3 (Z = Cl)", "note": "In enthalpy the saddle lies below the separate products, so parting those takes more than this barrier.", "ωB97M-V": 115.0, "PBE0-D3(BJ)": 117.8, "r²SCAN-D4": 113.2, "ωB97M(2)": 118.6, "CCSD(T)": 117.2}, {"member": "Zr(iPr)(NMe2)3 (Z = NMe2, dimethylamido)", "ωB97M-V": 123.5, "PBE0-D3(BJ)": 125.6, "r²SCAN-D4": 118.7, "ωB97M(2)": 126.7, "CCSD(T)": 126.1}, {"member": "Zr(iPr)(OMe)3 (Z = OMe, methoxo)", "ωB97M-V": 132.6, "PBE0-D3(BJ)": 132.6, "r²SCAN-D4": 122.7, "ωB97M(2)": 136.3, "CCSD(T)": 135.5}], "agreement": {"margin": 4.0, "all methods": {"on_each_member's_sign": {"agree": 4, "disagree": 0}, "on_each_pair's_order": {"agree": 5, "disagree": 0, "too_close_to_tell": 1}}, "PBE0-D3(BJ) against ωB97M-V": {"on_each_member's_sign": {"agree": 4, "disagree": 0}, "on_each_pair's_order": {"agree": 6, "disagree": 0}, "mean_difference": 3.32, "mean_absolute_difference_as_percent_of_the_mean_size": 2.8, "mean_absolute_difference_in_changes_between_members_as_percent_of_their_mean_size": 22.6}, "r²SCAN-D4 against ωB97M-V": {"on_each_member's_sign": {"agree": 4, "disagree": 0}, "on_each_pair's_order": {"agree": 5, "disagree": 0, "too_close_to_tell": 1}, "mean_difference": -4.2, "mean_absolute_difference_as_percent_of_the_mean_size": 3.6, "mean_absolute_difference_in_changes_between_members_as_percent_of_their_mean_size": 27.7}, "ωB97M(2) against ωB97M-V": {"on_each_member's_sign": {"agree": 4, "disagree": 0}, "on_each_pair's_order": {"agree": 6, "disagree": 0}, "mean_difference": 2.9, "mean_absolute_difference_as_percent_of_the_mean_size": 2.5, "mean_absolute_difference_in_changes_between_members_as_percent_of_their_mean_size": 7.1}, "CCSD(T) against ωB97M-V": {"on_each_member's_sign": {"agree": 4, "disagree": 0}, "on_each_pair's_order": {"agree": 6, "disagree": 0}, "mean_difference": 2.4, "mean_absolute_difference_as_percent_of_the_mean_size": 2.0, "mean_absolute_difference_in_changes_between_members_as_percent_of_their_mean_size": 3.0}}}]}